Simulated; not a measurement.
{"formula": "CaRhAs", "space_group": "P2_13", "property": "Bader charges", "method": {"name": "r²SCAN, with Bader's analysis of the density", "program": "our DFT code", "known_error": "In our tests on over 100 crystals, our DFT code's and VASP's mean charges of an element differed by 0.01 e in the median, and by about 0.3 e at most, in perchlorates, where our DFT code's match a calculation with all the electrons."}, "notes": ["A Bader charge is not an oxidation state: in a salt it's usually smaller, and in an alloy it also counts how the atoms share the space.", "Our own script averages the atoms' charges, and gives any maximum of the density on a bond between two like atoms of a non-metal or metalloid to those atoms.", "Electrons between the atoms, as in an electride, count as an atom's unless the density has a maximum there."], "caution": "The crystal's structure or ground state is in some doubt; see the notes after the results.", "values": {"mean_charges_e": {"Ca": 1.43, "Rh": -0.81, "As": -0.62}, "mean_basin_volumes_Å3": {"Ca": 14.7, "Rh": 25.6, "As": 24.1}}, "structure": {"cell": {"a": 6.363}, "sites": [["Ca", "4a", 0.112, 0.112, 0.112], ["Rh", "4a", 0.4204, 0.4204, 0.4204], ["As", "4a", 0.8212, 0.8212, 0.8212]], "relaxed_in": "r²SCAN", "starting_structure": "a calculated one from the Alexandria database"}, "ground_state": {"method": "r²SCAN", "program": "our DFT code", "energy_above_hull_meV_per_atom": 53, "magnetic_order": "none"}, "notes_on_the_results": {"notes": ["The remaining notes are on the crystal's structure and ground state.", "Another structure of this formula, one from Alexandria in space group P-62m, lies 40 meV per atom below the crystal."]}, "run_times": {"this_property": ["Our DFT code, r²SCAN single point with Bader charges (12 atoms, 432 k-points): 42 s on 4 vCPUs (Intel Xeon)."]}}